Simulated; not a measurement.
{"formula": "ZrMnGe2", "space_group": "P4/nmm", "property": "orbital make-up of the electronic states", "method": {"name": "r²SCAN, with Löwdin's projections of the states", "program": "our DFT code", "known_error": "In our tests on 61 crystals, our DFT code and VASP agreed within 0.05 eV on a centre and 1 point on a share nine times in ten, but another choice of orbitals often changes a share by 10 to 60% of itself, and typically moves a centre by 0.1 eV, or by 0.3 for an early metal's d and 0.7 for a metal's p."}, "notes": ["Our DFT code projects the states on free atoms' orbitals, made orthogonal by Löwdin's method, and our own script averages over energy, so counts and shares are approximate.", "A shell's centre is the mean energy of the middle 80% of its filled states, over all its element's atoms, and its marks are the means around their 10% and 90% points. Its count includes its share of the bonds, so a formally empty shell has one too.", "Energies are from the Fermi level, and states are counted down to −12 eV, or −17 for Zr 4d, Ge 4s and Ge 4p. A shell may have gaps between its marks, so its centre is a mean and needn't be a level. Weight in a distant band can pull a mark far out, and the centre too.", "Densities of states are of both spins, and are converged to about 5%, except beside narrow peaks and in dips. Those at the Fermi level are averaged over about 0.1 eV, so beside a steep edge they take in its tail.", "The rest of the states lies in shells that aren't named, such as most elements' outer s, or in no orbital, as between the atoms. Most metals' empty p shells aren't projected on, so their neighbours' counts and shares take in part of that weight.", "The remaining notes are on the crystal's structure and ground state.", "r²SCAN can give a metal moments that are too large, or that the real one lacks, and can choose the wrong order."], "structure": {"origin_choice": 2, "cell": {"a": 3.827, "c": 9.411}, "sites": [["Zr", "2c", 0.25, 0.25, 0.2694], ["Mn", "2a", 0.75, 0.25, 0], ["Ge", "2b", 0.75, 0.25, 0.5], ["Ge", "2c", 0.25, 0.25, 0.8197]], "relaxed_in": "r²SCAN", "starting_structure": "a calculated one from the Alexandria database"}, "values": {"filled_shells": {"Zr 4d": {"electrons_per_atom": 3.2, "centre_eV": -2.6, "lower_mark_eV": -7.2, "upper_mark_eV": -0.9}, "Mn 3d": {"electrons_per_atom": 5.6, "centre_eV": -3.44, "lower_mark_eV": -4.8, "upper_mark_eV": -1.3}, "Ge 4s": {"electrons_per_atom": 1.4, "centre_eV": -8.98, "lower_mark_eV": -11.1, "upper_mark_eV": -4.3}, "Ge 4p": {"electrons_per_atom": 3.0, "centre_eV": -3.29, "lower_mark_eV": -7.0, "upper_mark_eV": -1.2}}, "states_at_the_fermi_level_per_eV_per_atom": 0.36, "mean_states_per_eV_per_atom_in_ranges_from_the_fermi_level": {"−1.5 to 0 eV": 0.41, "−0.3 to 0 eV": 0.31, "0 to 0.3 eV": 0.7, "0 to 1.5 eV": 0.71}, "shares_at_the_fermi_level_percent": {"Mn 3d": 39, "Zr 4d": 29, "Ge 4p": 23, "Ge 4s": 3, "the rest": 6}, "states_at_the_fermi_level_per_eV_per_atom_of_its_element": {"Zr 4d": 0.41, "Mn 3d": 0.55, "Ge 4s": 0.02, "Ge 4p": 0.17}}, "ground_state": {"method": "r²SCAN", "program": "our DFT code", "energy_above_hull_meV_per_atom": 5, "magnetic_order": "antiferromagnetic"}, "notes_on_the_results": {"notes": ["Within 1.5 eV of the Fermi level the density of states, per eV and atom and averaged over about 0.1 eV, is highest (1.11) at +1.45 eV. Within 1.5 eV of the Fermi level it is lowest (0.25) at −0.50 eV."]}, "run_times": {"this_property": ["Our DFT code, r²SCAN single point with density of states (8 atoms, 324 k-points, 2,023-point k-mesh for the density of states, spin-polarised): 60 s on 16 vCPUs (Intel Xeon)."]}}